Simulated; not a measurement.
{"formula": "In2IrO6", "space_group": "P4_2/mnm", "property": "altermagnetism and spin splitting", "method": {"name": "r²SCAN", "program": "dft", "known_error": "Its classing of a given order agreed with a second analysis for all 137 antiferromagnets in our tests, so it is as sure as the calculated order and structure."}, "notes": ["These values belong to the calculated collinear order, which may well not be the real one, and another order would have others.", "The values leave out spin–orbit coupling.", "The remaining notes are on the crystal's structure and ground state.", "The ground state's band edges weren't searched for again with spin–orbit coupling, so its gap with that may be too wide. The ground state's two gaps alone don't show whether spin–orbit coupling has inverted the bands.", "The magnetic orders were compared without spin–orbit coupling, which is strong on Ir, and can change which is lowest.", "r²SCAN can choose the wrong magnetic order, or give one to a crystal that really has none."], "caution": "The crystal's structure or ground state is in some doubt; see the notes after the results.", "structure": {"cell": {"a": 4.741, "c": 9.828}, "sites": [["In", "4e", 0, 0, 0.3317], ["Ir", "2a", 0, 0, 0], ["O", "4f", 0.2787, 0.2787, 0], ["O", "8j", 0.3131, 0.3131, 0.3476]], "relaxed_in": "r²SCAN", "starting_structure": "a calculated one from the Alexandria database"}, "values": {"is_altermagnet": false, "largest_spin_moment_within_a_sphere_μB": 0.38, "best_other_order_less_best_altermagnet_meV_per_magnetic_atom": -29}, "ground_state": {"method": "r²SCAN", "program": "dft", "energy_above_hull_meV_per_atom": 62, "magnetic_order": "antiferromagnetic"}, "notes_on_the_results": {"notes": ["In the calculated order, spins are opposed in all of the Ir–Ir pairs at 4.74 Å and in half at 5.95 Å. The real crystal's pattern can be another.", "It isn't an altermagnet, since a translation takes one spin's atoms to the other's, which makes the two spins' bands the same at every k-point. Of the orders that were searched, the best altermagnet lies 29 meV per Ir higher. That compares the best order of each sort on the structure and k-points of the search's rougher runs, and so leaves out what each gains by relaxing.", "The remaining notes are on the crystal's structure and ground state.", "Without a U, the gap in r²SCAN of a compound with moments on an open d shell can be several times too narrow."]}}